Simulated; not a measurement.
{"formula": "Ag2SbTeS4", "space_group": "C2/c", "property": "electric field gradients and quadrupole couplings", "method": {"name": "r²SCAN", "program": "dft", "known_error": "In our tests on 74 crystals, 83 quadrupole couplings of various elements lay typically 10% from the measured ones, and within 25% four times in five, though small ones can be far off."}, "notes": ["The gradients are for atoms at rest. Vzz is the tensor's principal value of largest size. A coupling is the size of eQVzz/h, for the isotope's tabulated quadrupole moment Q (Stone, IAEA, INDC(NDS)-0833, 2021). A site's number counts its element's sites in the structure's order.", "Spin–orbit coupling is left out, which can move the gradients at and beside Sb and Te. In our tests it moved some heavy elements' by next to nothing, and Bi's in Bi₂Se₃ by over half."], "structure": {"cell": {"a": 11.023, "b": 10.783, "c": 7.893, "beta": 131.93}, "sites": [["Ag", "4a", 0, 0, 0], ["Ag", "4c", 0.25, 0.25, 0], ["Sb", "4b", 0, 0.5, 0], ["Te", "4d", 0.25, 0.25, 0.5], ["S", "8f", 0.0444, 0.2456, 0.5684], ["S", "8f", 0.2384, 0.4969, 0.4721]], "relaxed_in": "r²SCAN", "starting_structure": "a calculated one from the Alexandria database"}, "values": {"sites": {"Ag1": {"Vzz_1e21_V_per_m2": 6.91, "asymmetry": 0.53}, "Ag2": {"Vzz_1e21_V_per_m2": -8.25, "asymmetry": 0.21}, "Sb": {"Vzz_1e21_V_per_m2": 2.46, "asymmetry": 0.76, "Vzz_axis": "at 57° to its shortest bond (to S)", "isotope": "121Sb", "quadrupole_coupling_size_MHz": 32.2, "highest_NQR_line_MHz": 8.88}, "Te": {"Vzz_1e21_V_per_m2": -86.2, "asymmetry": 0.02}, "S1": {"Vzz_1e21_V_per_m2": -4.4, "asymmetry": 0.34, "isotope": "33S", "quadrupole_coupling_size_MHz": 7.38, "highest_NQR_line_MHz": 3.76}, "S2": {"Vzz_1e21_V_per_m2": 2.47, "asymmetry": 0.61, "isotope": "33S", "quadrupole_coupling_size_MHz": 4.15, "highest_NQR_line_MHz": 2.2}}}, "ground_state": {"method": "r²SCAN", "program": "dft", "energy_above_hull_meV_per_atom": 116, "magnetic_order": "none"}, "notes_on_the_results": {"notes": ["By Löwdin's projections, Sb's p orbital along the axis of Vzz holds 0.75 electrons, and the two across it 0.77 each on average. These counts move charge from anions to cations, so they compare only between sites with like neighbours, and to about 0.03 electron. In our tests an imbalance of under 0.2 electron followed the gradient poorly.", "At Ag1, Ag2, Te, S1 and S2, a coarser mesh of k-points may change the gradient by up to a quarter, or by 0.04 × 10²¹ V/m² where it is small."]}, "run_times": {"this_property": ["r²SCAN single point with electric field gradients, 2 runs (16 atoms): 17 s (288 k-points) and 24 s (540 k-points) on 16 vCPUs (AMD EPYC).", "r²SCAN single point (16 atoms, 288 k-points): 23 s on 16 vCPUs (AMD EPYC).", "Together these used 17 vCPU-minutes."]}}